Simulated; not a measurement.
{"formula": "Rb3Tl2I5", "space_group": "C2/m", "property": "point defect", "of": {"defect": "I vacancy", "site": ["I", "2c", 0, 0, 0.5]}, "method": {"name": "HSE06 supercell at one k-point, with the atoms held where r²SCAN+rVV10 left them after a search in PBEsol, and corrected for its size", "program": "VASP 6.6.1, with our DFT code for the band gap and the permittivities, and pydefect 0.10.1 for the correction", "known_error": "Seven anion vacancies' levels were 0.5 eV from measured ones on average."}, "notes": ["Charges from +1 to −1 were calculated, in a supercell of 50 atoms whose images lie 12.4 Å apart. There, at one mean-value k-point, away from Γ, VASP relaxed nine defect structures with PBEsol, and then, with r²SCAN+rVV10, the best at each charge that the defect held. A relaxation stops, often at its first step in the second functional, once it is predicted to gain under 4 meV more in the first or 8 meV in the second, and that gain is counted. One that runs out of steps may have up to 50 meV left. The size correction (after Kumagai and Oba) uses a static permittivity of 6.9 to 8.9 by axis. Of three sites it is on the one that is lowest at a charge of +1, by 0.07 and 0.21 eV in PBEsol. Its other charges were started only there, and on another site its levels may differ.", "In such a compound of Tl, HSE06's gap may be too wide as well as too narrow, and the levels' depths err with it.", "The remaining notes are on the crystal's structure and ground state.", "Without spin–orbit coupling, the gap in r²SCAN+rVV10 of a halide of Tl or Pb is typically about 10% too narrow.", "With spin–orbit coupling a gap in r²SCAN+rVV10 is usually too narrow, so it needn't be nearer the real one than the gap without."], "values": {"host_band_gap_eV": 3.81, "stable_charges": [1, 0, -1], "transition_levels": [{"charges": "+1/0", "above_valence_band_eV": 2.92, "below_conduction_band_eV": 0.88}, {"charges": "0/-1", "above_valence_band_eV": 3.27, "below_conduction_band_eV": 0.54}]}, "structure": {"cell": {"a": 16.777, "b": 5.072, "c": 12.377, "beta": 119.38}, "sites": [["Rb", "2a", 0, 0, 0], ["Rb", "4i", 0.2038, 0, 0.7958], ["Tl", "4i", 0.4021, 0, 0.5961], ["I", "2c", 0, 0, 0.5], ["I", "4i", 0.1962, 0, 0.3111], ["I", "4i", 0.402, 0, 0.1075]], "relaxed_in": "r²SCAN+rVV10", "starting_structure": "a calculated one from the Alexandria database"}, "ground_state": {"method": "r²SCAN+rVV10", "program": "our DFT code", "energy_above_hull_meV_per_atom": 13, "magnetic_order": "none"}, "notes_on_the_results": {"notes": ["VASP then ran HSE06 on three of the defect's structures and on the perfect cell, with the atoms held. Those are the states that were stable in r²SCAN or might become so, and the hybrid hasn't tested any other charge. The valence-band top is the perfect cell's highest level, moved by r²SCAN's step from its k-point to the true top, and the gap of 3.8 eV is HSE06's by our DFT code. These values leave out spin–orbit coupling, which narrows the ground state's gap by 0.44 eV.", "As the Fermi level rises through the gap, the defect's charge goes from +1 to 0, then −1. (+1/0) lies 2.92 eV above the valence-band top and 0.88 eV below the conduction-band bottom. (0/−1) lies 3.27 eV above the valence-band top and 0.54 eV below the conduction-band bottom.", "Counting from the valence-band top, the study from r²SCAN+rVV10's energies, in the same gap, has (+1/0) at 2.72 eV; (0/−1) at 3.19 eV.", "At a charge of +1, its 4 nearest Tl (at first 3.53 Å away) move about 0.2 Å outwards, and its 2 nearest Rb (at first 3.58 Å away) move about 0.05 Å outwards. At a charge of 0, with one unpaired electron and 80% of the atoms' spin on four Tl and two Rb, its 4 nearest Tl (at first 3.53 Å away) move about 0.25 Å inwards, and its 2 nearest Rb (at first 3.58 Å away) move about 0.25 Å inwards. At a charge of −1, its 4 nearest Tl (at first 3.53 Å away) move about 0.45 Å inwards, and its 2 nearest Rb (at first 3.58 Å away) move about 0.35 Å inwards."]}, "run_times": {"this_property": ["Our DFT code, r²SCAN single point, 2 runs (10 atoms): 10 s (20 k-points) and 22 s (108 k-points) on 4 vCPUs (Intel Xeon).", "Our DFT code, r²SCAN single point with band energies (10 atoms, 20 k-points, bands at 62 k-points): 12 s on 16 vCPUs (Intel Xeon).", "Our DFT code, r²SCAN single point with band energies, 2 runs (10 atoms): 16 s (54 k-points, bands at 4 k-points) and 44 s (20 k-points, bands at 44 k-points) on 4 vCPUs (Intel Xeon).", "Our DFT code, HSE06 single point with band energies (10 atoms, 16 k-points, bands at 4 k-points): 77 s on 16 vCPUs (AMD EPYC).", "Our DFT code, r²SCAN DFPT Γ-point phonons, permittivity and Born charges with their ground state (10 atoms, 20 k-points, further k-points of its own for the field's response): 71 s on 16 vCPUs (Intel Xeon).", "pydefect, finite-size charge corrections, 10 runs: 2 s each on 4 vCPUs, summing to 20 s.", "Its runs, timed or not, include those on the perfect crystal, and the semilocal search for the defect's structures."]}}